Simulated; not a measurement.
{"formula": "YRh2PtB", "space_group": "P4/mmm", "property": "optical response and colour of a metal", "method": {"name": "r²SCAN", "program": "dft", "known_error": "In our tests on 21 metals, its reflectance near 633 nm missed the measured one by 4 percentage points in the median, but by 19 to 28 in copper, TiN and AuAl₂, and in an earlier test by 38 in VN."}, "notes": ["The spectrum is that of independent particles, without local fields or spin–orbit coupling. The free electrons' damping isn't calculated, but taken as 0.1 eV. The transitions between bands are smeared by 0.1 eV, and their lifetimes, which would smooth peaks and dips, are left out.", "A reflectance is a flat surface's at normal incidence, and the colour is that of its mirror reflection in daylight. They and ε are means over polarisations. The film is free-standing and has that mean ε, and the sunlight is AM1.5G. The sphere is far smaller than the wavelength, and a value for a range is a mean over photon energy.", "The lowest plasmon is taken as the first energy at which ε₁ rises through zero with an ε₂ under 2, or under 5 if that zero is sharp. The strongest peak of energy loss can lie far higher. Over 8 eV ε₁ often grazes zero, so the plasmon can be many eV wide, and another zero could have counted. Its energy hasn't been tested against measurement."], "values": {"unscreened_plasma_energy_of_free_electrons_eV": 1.68, "least_unscreened_plasma_energy_over_polarisations_eV": 1.28, "polarisation_of_plasmon_and_onset": "across c", "lowest_plasmon_eV": 13.79, "interband_onset_eV": null, "reflectance_percent": {"450 nm": 57, "550 nm": 58, "633 nm": 57, "650 nm": 58}, "permittivity_at_633_nm": {"ε1": 7.4, "ε2": 30}, "interband_ε2": {"0.5 eV": 8.9, "0.75 eV": 13, "1 eV": 18, "1.25 eV": 29, "1.5 eV": 32, "2 eV": 29, "3 eV": 14, "5 eV": 9.1}, "colour_CIELAB": {"L*": 80, "a*": -1, "b*": 1, "C*": 1}, "sunlight_absorbed_by_an_opaque_piece_percent": 44, "daylight_through_a_10_nm_film_percent": 15, "width_of_hyperbolic_range_eV": 0.0, "absorption_of_a_small_sphere_in_water_um2_per_um3": {"400 to 700 nm": 12, "700 to 1350 nm": 2.3}, "mean_interband_ε2_from_800_to_2500_nm": 21}, "structure": {"cell": {"a": 4.217, "c": 4.192}, "sites": [["Y", "1a", 0, 0, 0], ["Rh", "2e", 0, 0.5, 0.5], ["Pt", "1c", 0.5, 0.5, 0], ["B", "1d", 0.5, 0.5, 0.5]], "relaxed_in": "r²SCAN", "starting_structure": "a calculated one from the Open Quantum Materials Database"}, "ground_state": {"method": "r²SCAN", "program": "dft", "energy_above_hull_meV_per_atom": 0, "magnetic_order": "none"}, "notes_on_the_results": {"notes": ["The free electrons' plasma energy is 1.68 eV (1.8 across c and 1.3 along c). The plasmon is given for light polarised across c, where the crystal conducts best. That polarisation's ε₁ first rises through zero at 0.27 eV, but with an ε₂ of 22 that is too damped to count as a plasmon. The lowest zero that is sharp, or has little loss, is the plasmon at 13.79 eV. By axis, the lowest plasmons are: none under 8 eV (a zero at 0.27 eV is too damped) across c and 7.66 eV (a zero at 0.20 eV is too damped) along c.", "Up to 8 eV, the mean ε₂ of the transitions between bands has a local peak of 36 at 1.7 eV. For light polarised across c, the ε₂ of the transitions between bands is already over 1 at 0.3 eV, the lowest energy that is looked at, so no onset is given. A clear window, in which it stays under 1 just above the plasmon, is looked for only where the plasmon lies under 5 eV.", "At 633 nm, depending on the polarisation, it reflects 56% across c and 59% along c, a contrast of 3 points.", "The absorption of a small sphere of it in water has no strong, clear peak between 0.5 and 5 eV, but rises to 44 μm² per μm³ by 5 eV. The sphere's plasmon needs ε₁ near −3.5 and a small ε₂.", "From 2.28 eV to 2.60 eV, ε₁ is negative for one polarisation and positive for another, and that is the widest of several such stretches. But to count as hyperbolic it has to be larger in size than ε₂ in both, and no such range is 0.05 eV wide. Within that stretch it comes nearest at 2.33 eV, where ε is 1.6 + 24i across c and −2.4 + 34i along c."]}, "run_times": {"this_property": ["r²SCAN single point with independent-particle optics (5 atoms, 768 k-points, 44 empty bands): 7.6 min on 4 vCPUs (AMD EPYC)."]}}